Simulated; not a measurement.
{"formula": "Na4ScRh3O8", "space_group": "R-3m", "property": "spin–orbit splittings at the band edges", "method": {"name": "r²SCAN with spin–orbit coupling", "program": "dft", "known_error": "In our tests on 11 semiconductors with no atom heavier than tellurium, r²SCAN's split-off energies were typically 5% under the measured ones (in Carrier and Wei, arXiv:cond-mat/0403409), while its gaps are usually too narrow, and its spin splittings have had only one test against measurement (Sakano et al., arXiv:1205.3005)."}, "notes": ["The bands, and so the gap, were made self-consistent with spin–orbit coupling, with no atom moved.", "The crystal has an inversion, which with time reversal keeps every level twofold, so no band's spins are split.", "Coordinates of k are in the reciprocal axes of the conventional cell.", "The remaining notes are on the crystal's structure and ground state.", "In our tests on compounds of Rh, Ir, Pd, Pt or Au with oxygen or a halogen, the gap in r²SCAN was typically 30 to 50% narrower than HSE06's, which may itself be too wide."], "structure": {"cell": {"a": 6.176, "c": 15.848}, "sites": [["Na", "3a", 0, 0, 0], ["Na", "9e", 0.5, 0, 0], ["Sc", "3b", 0, 0, 0.5], ["Rh", "9d", 0.5, 0, 0.5], ["O", "6c", 0, 0, 0.2321], ["O", "18h", 0.1648, 0.8352, 0.0967]], "relaxed_in": "r²SCAN", "starting_structure": "a calculated one from the Alexandria database"}, "values": {"r²SCAN_gap_without_the_coupling_eV": 1.64, "r²SCAN_gap_with_the_coupling_eV": 1.64, "valence_top_at": "zone-boundary point k = (0, 0.5, 1)", "conduction_bottom_at": "zone-boundary point k = (0, 0.5, 1)", "valence_spin_splitting_meV": 0, "valence_spin_splitting_coefficient_α_eV_Å": 0, "conduction_spin_splitting_meV": 0, "conduction_spin_splitting_coefficient_α_eV_Å": 0}, "ground_state": {"method": "r²SCAN", "program": "dft", "energy_above_hull_meV_per_atom": 10, "magnetic_order": "none"}, "notes_on_the_results": {"notes": ["Without the coupling, neither edge is a threefold level that lies clear of the other bands, so no split-off energy is given."]}, "run_times": {"this_property": ["r²SCAN+SOC single point with band energies (16 atoms, 4×4×4 k-mesh, with a search for the band edges over many further k-points): 4 s on 16 vCPUs (AMD EPYC)."]}}